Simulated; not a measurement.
{"formula": "C11H11Cl4N3OPd", "space_group": "P-1", "property": "orbital make-up of the electronic states", "method": {"name": "r²SCAN+rVV10, with Löwdin's projections of the states", "program": "our DFT code", "known_error": "In our tests on 61 crystals, our DFT code and VASP agreed within 0.05 eV on a centre and 1 point on a share nine times in ten, but another choice of orbitals often changes a share by 10 to 60% of itself, and typically moves a centre by 0.1 eV, or by 0.3 for an early metal's d and 0.7 for a metal's p."}, "notes": ["Our DFT code projects the states on free atoms' orbitals, made orthogonal by Löwdin's method, and our own script averages over energy, so counts and shares are approximate.", "A shell's centre is the mean energy of the middle 80% of its filled states, over all its element's atoms, and its marks are the means around their 10% and 90% points. Its count includes its share of the bonds, so a formally empty shell has one too.", "Energies are from the valence-band top, and states are counted down to −12 eV. A shell may have gaps between its marks, so its centre is a mean and needn't be a level. Weight in a distant band can pull a mark far out, and the centre too.", "The shares of the highest filled and the lowest empty state are means over any states that are degenerate with them. Those within 0.3 eV can differ, since a flatter band nearby can outweigh that state.", "The rest of the states lies in shells that aren't named, such as most elements' outer s, or in no orbital, as between the atoms. Most metals' empty p shells aren't projected on, so their neighbours' counts and shares take in part of that weight."], "caution": "Some of these results are doubtful; see the notes after them.", "values": {"filled_shells": {"Pd 4d": {"electrons_per_atom": 8.8, "centre_eV": -1.42, "lower_mark_eV": -3.9, "upper_mark_eV": -0.1}, "C 2p": {"electrons_per_atom": 2.5, "centre_eV": -5.66, "lower_mark_eV": -9.4, "upper_mark_eV": -2.1}, "O 2p": {"electrons_per_atom": 4.6, "centre_eV": -3.7, "lower_mark_eV": -7.0, "upper_mark_eV": -1.4}, "N 2p": {"electrons_per_atom": 3.2, "centre_eV": -6.74, "lower_mark_eV": -10.3, "upper_mark_eV": -2.1}, "H 1s": {"electrons_per_atom": 0.6, "centre_eV": -6.86, "lower_mark_eV": -10.1, "upper_mark_eV": -4.5}, "Cl 3p": {"electrons_per_atom": 5.5, "centre_eV": -2.01, "lower_mark_eV": -3.9, "upper_mark_eV": -0.5}}, "shares_within_0.3_eV_of_the_valence_band_top_percent": {"Pd 4d": 61, "Cl 3p": 31, "C 2p": 4, "the rest": 4}, "shares_within_0.3_eV_of_the_conduction_band_bottom_percent": {"C 2p": 61, "N 2p": 19, "O 2p": 9, "Cl 3p": 4, "Pd 4d": 3, "the rest": 3}, "shares_of_the_highest_filled_state_percent": {"Pd 4d": 57, "Cl 3p": 36, "C 2p": 4, "the rest": 3}, "shares_of_the_lowest_empty_state_percent": {"C 2p": 64, "N 2p": 20, "O 2p": 9, "Cl 3p": 2, "Pd 4d": 1, "the rest": 3}}, "structure": {"cell": {"a": 6.827, "b": 8.078, "c": 13.589, "alpha": 103.35, "beta": 93.06, "gamma": 105.91}, "sites": [["Pd", "2i", 0.0329, 0.3119, 0.2658], ["C", "2i", 0.1668, 0.3215, 0.9514], ["C", "2i", 0.224, 0.9734, 0.4881], ["C", "2i", 0.2343, 0.4886, 0.017], ["C", "2i", 0.3008, 0.7996, 0.5932], ["C", "2i", 0.3198, 0.1268, 0.5615], ["C", "2i", 0.3256, 0.2046, 0.0659], ["C", "2i", 0.3476, 0.514, 0.1106], ["C", "2i", 0.4001, 0.9488, 0.6696], ["C", "2i", 0.409, 0.1165, 0.6547], ["C", "2i", 0.393, 0.3697, 0.1356], ["C", "2i", 0.4223, 0.7027, 0.1747], ["O", "2i", 0.4195, 0.8248, 0.1367], ["N", "2i", 0.2152, 0.1862, 0.9779], ["N", "2i", 0.2154, 0.8144, 0.5056], ["N", "2i", 0.5024, 0.2753, 0.726], ["H", "2i", 0.0789, 0.2907, 0.8773], ["H", "2i", 0.1453, 0.7023, 0.448], ["H", "2i", 0.1727, 0.0617, 0.9267], ["H", "2i", 0.1546, 0.972, 0.414], ["H", "2i", 0.2036, 0.6002, -0.0052], ["H", "2i", 0.2915, 0.666, 0.5981], ["H", "2i", 0.3259, 0.254, 0.5463], ["H", "2i", 0.3576, 0.0866, 0.0783], ["H", "2i", 0.4691, 0.9352, 0.7393], ["H", "2i", 0.4749, 0.6142, 0.301], ["H", "2i", 0.4878, 0.3817, 0.2048], ["Cl", "2i", 0.041, 0.4171, 0.7081], ["Cl", "2i", 0.0833, 0.0349, 0.2439], ["Cl", "2i", 0.2005, 0.7971, 0.88], ["Cl", "2i", 0.2893, 0.4277, 0.4035]], "relaxed_in": "r²SCAN+rVV10", "starting_structure": "a measured one from the Crystallography Open Database"}, "ground_state": {"method": "r²SCAN+rVV10", "program": "our DFT code", "energy_above_hull_meV_per_atom": 201, "magnetic_order": "none"}, "notes_on_the_results": {"notes": ["What a shell has below the lowest energy that is counted, as in the 2s bands of N, O and F, is left out, so its count can be short. That limit may run through a band here, so the marks and centres of N 2p and H 1s may depend on it.", "The remaining notes are on the crystal's structure and ground state.", "In our tests on crystals of molecules, so narrow a gap in r²SCAN+rVV10 was typically 25 to 40% narrower than HSE06's."]}, "run_times": {"this_property": ["Our DFT code, r²SCAN+rVV10 single point with density of states (62 atoms, 48 k-points, 360-point k-mesh for the density of states): 3.3 min on 16 vCPUs (Intel Xeon)."]}}